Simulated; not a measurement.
{"formula": "YNi2RuB", "space_group": "P4/mmm", "property": "relaxed structure and formation energy", "method": {"name": "r²SCAN", "program": "dft", "known_error": "On alloys and other crystals with few anions or none in our tests, it missed measured formation enthalpies by 0.05 eV per atom and volumes by 1.5% on average. Its competing phases and elements may have used any of our builds. Put on one zero, their energies agreed within 0.13 meV per atom in nine of ten, but about one magnetic run in fifty ended in another state."}, "notes": ["A learned potential took the relaxation's first steps, and DFT finished it. No distortion of lower symmetry was looked for, except any that an order of spins or orbitals brings, so the crystal may be unstable against one.", "The hull is built from a list of measured and predicted phases of these elements, in the same method. Most of those were relaxed by a learned potential and then loosely by DFT, which in a few left the potential's cell as it was.", "In our tests the cohesive energies of 22 transition metals missed by 0.4 eV per atom on average, and a compound carries its elements' errors in proportion.", "The states at the Fermi level are averaged over about 0.1 eV.", "Our list of phases has no other structure of this formula, so none was compared."], "structure": {"cell": {"a": 3.994, "c": 4.137}, "sites": [["Y", "1a", 0, 0, 0], ["Ni", "2e", 0, 0.5, 0.5], ["Ru", "1c", 0.5, 0.5, 0], ["B", "1d", 0.5, 0.5, 0.5]], "relaxed_in": "r²SCAN", "before_relaxation": {"source": "a calculated one from the Alexandria database", "space_group": "P4/mmm", "cell": {"a": 4.031, "c": 4.168}, "sites": [["Y", "1a", 0, 0, 0], ["Ni", "2e", 0, 0.5, 0.5], ["Ru", "1c", 0.5, 0.5, 0], ["B", "1d", 0.5, 0.5, 0.5]]}}, "values": {"formation_energy_eV_per_atom": -0.451, "energy_above_hull_meV_per_atom": 28, "cohesive_energy_eV_per_atom": 5.63, "band_gap_eV": 0.0, "states_at_fermi_level_per_eV_per_atom": 0.16, "unenhanced_sommerfeld_coefficient_mJ_per_K2_per_mol_of_atoms": 0.39, "density_g_per_cm3": 8.01, "volume_Å3_per_atom": 13.2, "magnetic_order": "none", "dimensions_of_bonding": 3, "is_polar": false, "nearest_neighbours_Å": {"Ni–B": 2.0, "Ru–B": 2.07, "Y–Ru": 2.82}, "neighbours": {"Y": "4 Ru at 2.82 Å and 8 Ni at 2.88 Å [cuboctahedron]", "Ni": "2 B at 2.00 Å (180° apart), 4 Ni at 2.82 Å, 4 Y at 2.88 Å and 4 Ru at 2.88 Å", "Ru": "2 B at 2.07 Å (180° apart), 4 Y at 2.82 Å and 8 Ni at 2.88 Å", "B": "4 Ni at 2.00 Å and 2 Ru at 2.07 Å [BNi₄Ru₂ octahedron]"}, "shortest_distances_of_other_pairs_Å": {"Y–Y": 3.99, "Ru–Ru": 3.99}, "lowest_mixture_of_other_formulas": [{"formula": "YNi4B", "space_group": "P6/mmm", "share_of_atoms": 0.6, "formation_energy_eV_per_atom": -0.464, "structure_is_from": "the Materials Project"}, {"formula": "YRu2B2", "space_group": "Fddd", "share_of_atoms": 0.25, "formation_energy_eV_per_atom": -0.617, "structure_is_by_analogy": true}, {"formula": "YRu2", "space_group": "P6_3/mmc", "share_of_atoms": 0.15, "formation_energy_eV_per_atom": -0.314, "structure_is_from": "the Materials Project"}], "energy_above_that_mixture_meV_per_atom": 28}, "notes_on_the_results": {"notes": ["The formation energy is relative to hcp Y (ferromagnetic in r²SCAN, unlike the real metal; the moments lower that metal by about 40 meV per Y atom), ferromagnetic fcc Ni, hcp Ru and α-rhombohedral B.", "No lower state came from starting with parallel spins.", "Its electrons could fill whole bands, but these overlap the next by at least 0.74 eV."]}, "run_times": {"relaxation_and_ground_state": ["The learned potential PET-OMat, first guess at the structure, which DFT may not use (5 atoms): 10 s on 4 vCPUs (Intel Xeon).", "r²SCAN single point, 5 runs (5 atoms): from 6 s (490 k-points, light settings) to 11 s (490 k-points, spin-polarised, light settings) on 4 vCPUs (AMD EPYC), summing to 47 s.", "r²SCAN relaxation (5 atoms, 588 k-points, 5 steps): 11 s on 4 vCPUs (AMD EPYC).", "r²SCAN single point with band energies (5 atoms, 640 k-points, bands at 292 k-points): 10 s on 4 vCPUs (AMD EPYC).", "Together these used 5.2 vCPU-minutes."]}}